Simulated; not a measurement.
{"formula": "Tm2O2S", "space_group": "P-3m1", "property": "vacancy", "of": {"defect": "O vacancy", "charge": 0}, "method": {"name": "r²SCAN supercell, relaxed in a fixed cell", "program": "our DFT code", "known_error": "In 25 pure metals the vacancy's energy was 0.3 eV from the measured one on average and up to 1.1 eV off, and O's in twelve oxides 0.8 eV and up to 1.9; no alloy or metallic compound was checked, and of magnetic compounds only two oxides, whose O vacancies were 0.3 and 0.9 eV too high."}, "notes": ["It is in a supercell of 90 atoms that repeats every 11.1 Å.", "The 4f electrons of Tm are held in the core, so a vacancy's electrons or holes can't change their number here. If they do in the real crystal, the vacancy takes less energy.", "In the compound the chemical potential of O is at most its element's, and wherever it is lower, the vacancy costs less by as much.", "Only the neutral defect was calculated, though in a crystal with a gap a charged one may cost less.", "The remaining notes are on the crystal's structure and ground state.", "Tm is calculated as trivalent, with its 4f electrons held in the core, so their moment and levels are left out. Its PAW file is pslibrary's, regenerated with an added f projector that was set by agreement with VASP.", "Tm's empty 4f level may really lie below the conduction band, and narrow the gap.", "The gap in r²SCAN is usually too narrow, unless a real 4f level lies inside it."], "caution": "The crystal's structure or ground state is in some doubt; see the notes after the results.", "values": {"formation_energy_with_its_atom_put_in_its_element_eV": 6.98, "the_same_with_no_atom_moved_eV": 7.08, "element_as": "O₂ molecules", "change_of_net_moment_without_4f_moments_muB": 0.0}, "structure": {"cell": {"a": 3.714, "c": 6.49}, "sites": [["Tm", "2d", "1/3", "2/3", 0.284], ["O", "2d", "1/3", "2/3", 0.6289], ["S", "1a", 0, 0, 0]], "relaxed_in": "r²SCAN", "starting_structure": "a measured one from the Crystallography Open Database"}, "ground_state": {"method": "r²SCAN", "program": "our DFT code", "energy_above_hull_meV_per_atom": 0, "magnetic_order_without_4f_moments": "none"}, "notes_on_the_results": {"notes": ["Relaxing moves the nearest atoms: 4 Tm by 0.05 Å outwards.", "The crystal's gap in r²SCAN is 3.48 eV, and the vacancy leaves 2.0 electrons in it, about 2.1 eV above the valence band.", "A learned potential (PET-OMat) gave DFT its first guess, and found no other low minimum by pushing the atoms around this vacancy.", "The remaining notes are on the crystal's structure and ground state.", "Learned potentials relaxed some other structures of this formula and put them higher, and DFT didn't calculate them, so one may still be lower."]}, "run_times": {"this_property": ["The learned potential PET-OMat, relaxations of a supercell with a vacancy (89 atoms, 1 defect position): 36 s on 16 vCPUs (AMD EPYC).", "Our DFT code, r²SCAN relaxation in a fixed cell, 2 runs (9 k-points): 60 s (89 atoms, 6 steps) and 62 s (90 atoms, 4 steps) on 16 vCPUs (Intel Xeon).", "Our DFT code, r²SCAN single point, 4 runs (89 atoms): from 36 s (9 k-points) to 62 s (9 k-points, spin-polarised) on 16 vCPUs (Intel Xeon), summing to 3.5 min.", "Our DFT code, r²SCAN single point, 2 runs (5 atoms): 10 s (162 k-points) and 16 s (324 k-points) on 4 vCPUs (Intel Xeon).", "Together these used 1.7 vCPU-hours.", "Its runs, timed or not, include those on the perfect crystal, but not any shared ones behind its element's energy."]}}